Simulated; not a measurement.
{"formula": "Zr2Ga", "space_group": "I4/mcm", "property": "relaxed structure and ground state", "method": {"name": "rVV10", "program": "VASP 6.6.1", "in_general": "The crystal is relaxed with density functional theory in VASP, a plane-wave PAW code, using rVV10, a nonlocal van der Waals functional, with spin. DFT starts from a learned potential's guess (PET-MAD or PET-OMat) where that lies near the starting structure, and from the starting structure too where the guess goes far. A few collinear magnetic orders are tried wherever a moment survives, and the relaxation keeps the starting symmetry unless such an order lowers it. All this is at 0 K, for perfectly ordered crystals, without zero-point energy, spin–orbit coupling or a Hubbard U. VASP gives the energies, forces and stresses, and our own optimiser moves the atoms and the cell, with the stress corrected for the finite cutoff."}, "structure": {"cell": {"a": 6.748, "c": 5.468}, "sites": [["Zr", "8h", 0.1536, 0.6536, 0], ["Ga", "4a", 0, 0, 0.25]], "relaxed_in": "rVV10", "starting_structure": "a measured one from the Crystallography Open Database", "before_relaxation": {"space_group": "I4/mcm", "cell": {"a": 6.708, "c": 5.437}, "sites": [["Zr", "8h", 0.1543, 0.6543, 0], ["Ga", "4a", 0, 0, 0.25]]}}, "values": {"volume_Å3_per_atom": 20.75, "density_g_per_cm3": 6.73, "formation_energy_eV_per_atom": -0.431, "band_gap_eV": 0.0, "magnetic_order": "none"}, "measured": ["Measured at an unlisted temperature: a = 6.708 Å and c = 5.437 Å (Havinga et al., Journal of the Less-Common Metals 27, 169, 1972; COD 1524521). The relaxed volume is 1.8% larger. In the measured cell, the relaxed fractional coordinates put every atom within 0.01 Å of its measured place."], "notes_on_the_results": {"notes": ["Relaxed Zr₂Ga: space group I4/mcm, 6 atoms in the primitive cell, 20.75 Å³ per atom, 6.73 g/cm³", "Neighbours: Zr has 4 Ga at 2.90 Å and 11 Zr (1 at 2.93 and 10 at 3.30 to 3.62 Å). Ga has 2 Ga at 2.73 Å and 8 Zr at 2.90 Å.", "Formation energy: −0.431 eV per atom, from hcp Zr (space group P6_3/mmc) and α-Ga (space group Cmce).", "Magnetism: no moments. No lower state came from starting with parallel spins.", "Band gap (rVV10): none, so it is a metal. The density of states at the Fermi level, averaged over about 0.1 eV, is 1.00 per eV per atom."]}, "run_times": {"this_calculation": ["VASP, rVV10 single point, 4 runs (6 atoms): from 27 s (45 k-points, spin-polarised, light settings) to 66 s (360 k-points) on 16 vCPUs, summing to 3.0 min.", "The learned potential PET-OMat, finite-difference Hessian to precondition DFT's relaxation (6 atoms): 11 s on 4 vCPUs (AMD EPYC).", "VASP, rVV10 relaxation (6 atoms, 192 k-points, 5 steps): 2.9 min on 16 vCPUs (Intel Xeon).", "VASP, rVV10 single point with band energies (6 atoms, 7×7×7 k-mesh, bands at 94 k-points): 1.8 min on 16 vCPUs (AMD EPYC).", "Together these used 2.1 vCPU-hours."]}}